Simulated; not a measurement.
{"formula": "Cs2BiInCl6", "space_group": "P2_1/c", "property": "electric field gradients and quadrupole couplings", "method": {"name": "r²SCAN+rVV10", "program": "dft", "known_error": "In our tests on 74 crystals, 83 quadrupole couplings of various elements lay typically 10% from the measured ones, and within 25% four times in five, though small ones can be far off."}, "notes": ["The gradients are for atoms at rest. Vzz is the tensor's principal value of largest size. A coupling is the size of eQVzz/h, for the isotope's tabulated quadrupole moment Q (Stone, IAEA, INDC(NDS)-0833, 2021, and for Bi arXiv:2503.19488). A site's number counts its element's sites in the structure's order. The gradients are calculated with harder PAW data than usual, which can change the gradients at elements other than Bi by about a tenth.", "Spin–orbit coupling is left out, which can move the gradients at and beside Bi and In. In our tests it moved some heavy elements' by next to nothing, and Bi's in Bi₂Se₃ by over half.", "The remaining notes are on the crystal's structure and ground state.", "Without spin–orbit coupling, the gap in r²SCAN+rVV10 of a compound of Pb, Bi or Po can be far wider than the real one, as it is in PbTe and Bi₂Te₃.", "With spin–orbit coupling a gap in r²SCAN+rVV10 is usually too narrow, so it needn't be nearer the real one than the gap without."], "structure": {"cell": {"a": 7.581, "b": 8.136, "c": 13.52, "beta": 123.65}, "sites": [["Cs", "4e", 0.2705, 0.0631, 0.748], ["Bi", "2a", 0, 0, 0], ["In", "2d", 0.5, 0, 0.5], ["Cl", "4e", 0.1792, 0.0083, 0.2382], ["Cl", "4e", 0.2147, 0.7168, 0.0308], ["Cl", "4e", 0.3268, 0.1837, 0.0315]], "relaxed_in": "r²SCAN+rVV10", "starting_structure": "a calculated one from the Alexandria database"}, "values": {"sites": {"Cs": {"Vzz_1e21_V_per_m2": 2.88, "asymmetry": 0.55, "isotope": "133Cs", "quadrupole_coupling_size_MHz": 0.239, "highest_NQR_line_MHz": 0.05}, "Bi": {"Vzz_1e21_V_per_m2": -1.81, "asymmetry": 0.33, "Vzz_axis": "towards a neighbouring Cl", "isotope": "209Bi", "quadrupole_coupling_size_MHz": 18.5, "highest_NQR_line_MHz": 3.05}, "In": {"Vzz_1e21_V_per_m2": 0.98, "asymmetry": 0.34, "isotope": "115In", "quadrupole_coupling_size_MHz": 18.3, "highest_NQR_line_MHz": 3.03}, "Cl1": {"Vzz_1e21_V_per_m2": 10.3, "asymmetry": 0.1, "isotope": "35Cl", "quadrupole_coupling_size_MHz": 20.3, "highest_NQR_line_MHz": 10.2}, "Cl2": {"Vzz_1e21_V_per_m2": 10.2, "asymmetry": 0.07, "isotope": "35Cl", "quadrupole_coupling_size_MHz": 20.1, "highest_NQR_line_MHz": 10.1}, "Cl3": {"Vzz_1e21_V_per_m2": 9.87, "asymmetry": 0.05, "isotope": "35Cl", "quadrupole_coupling_size_MHz": 19.5, "highest_NQR_line_MHz": 9.75}}}, "ground_state": {"method": "r²SCAN+rVV10", "program": "dft", "energy_above_hull_meV_per_atom": 96, "magnetic_order": "none"}, "notes_on_the_results": {"notes": ["By Löwdin's projections, Bi's p orbital along the axis of Vzz holds 0.63 electrons, and the two across it 0.62 each on average. These counts move charge from anions to cations, so they compare only between sites with like neighbours, and to about 0.03 electron. In our tests an imbalance of under 0.2 electron followed the gradient poorly."]}, "run_times": {"this_property": ["r²SCAN+rVV10 single point with electric field gradients (20 atoms, 60 k-points, 800 eV cutoff): 67 s on 16 vCPUs (Intel Xeon).", "r²SCAN+rVV10 single point (20 atoms, 60 k-points): 23 s on 16 vCPUs (Intel Xeon).", "Together these used 24 vCPU-minutes."]}}